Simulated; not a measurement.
{"formula": "La2Ni3IrSn4", "space_group": "P-4m2", "property": "magnetic moments under pressure", "method": {"name": "r²SCAN, from cells of slightly less and more volume with the shape and atoms relaxed, at 0 K", "program": "dft", "known_error": "In our tests of r²SCAN on three strongly magnetic metals, the net moment's fall with pressure was within 12% of the measured one in two of them, but three times too small in YFe₂, and in 29 crystals whose d ln m/d ln V was 1 or more, another meta-GGA found no magnetic order in half, and typically differed by a factor of two in the rest."}, "notes": ["The values leave out spin–orbit coupling.", "The remaining notes are on the crystal's structure and ground state.", "r²SCAN can give a metal moments that are too large, or that the real one lacks, and can choose the wrong order."], "structure": {"cell": {"a": 4.46, "c": 10.409}, "sites": [["La", "2g", 0, 0.5, 0.2441], ["Ni", "1a", 0, 0, 0], ["Ni", "2g", 0, 0.5, 0.6236], ["Ir", "1b", 0.5, 0.5, 0], ["Sn", "1c", 0.5, 0.5, 0.5], ["Sn", "1d", 0, 0, 0.5], ["Sn", "2g", 0, 0.5, 0.866]], "relaxed_in": "r²SCAN", "starting_structure": "a calculated one from the Alexandria database"}, "values": {"log_moment_slope_with_log_volume": 2.78, "hydrostatic_bulk_modulus_GPa": 106}, "ground_state": {"method": "r²SCAN", "program": "dft", "energy_above_hull_meV_per_atom": 19, "magnetic_order": "ferromagnetic"}, "notes_on_the_results": {"notes": ["With 2% less and more volume (steps of 0.02 in ln V), and the shape and atoms relaxed, in the same magnetic order, the pressure changes by +2.23 and −2.02 GPa, which is a bulk modulus of 106 GPa. Each 1% of volume changes a by 0.38% and c by 0.24%.", "The integral of the spin density's size, which is 0.10 μB per atom, changes by −5.49% when squeezed and by +5.62% when stretched, so d ln m/d ln V is 2.78. The net moment changes by −0.043 and +0.044 μB per formula unit."]}, "run_times": {"this_property": ["r²SCAN relaxation in a fixed cell, 7 runs (10 atoms, 432 k-points, spin-polarised): from 35 s (2 steps) to 61 s (4 steps) on 16 vCPUs, summing to 5.3 min."]}}